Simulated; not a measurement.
{"formula": "Ba2Au3Sn6", "space_group": "P-62m", "property": "optical response and colour of a metal", "method": {"name": "r²SCAN", "program": "dft", "known_error": "In our tests on 21 metals, its reflectance near 633 nm missed the measured one by 4 percentage points in the median, but by 19 to 28 in copper, TiN and AuAl₂, and in an earlier test by 38 in VN."}, "notes": ["The spectrum is that of independent particles, without local fields or spin–orbit coupling. The free electrons' damping isn't calculated, but taken as 0.1 eV. The transitions between bands are smeared by 0.1 eV, and their lifetimes, which would smooth peaks and dips, are left out.", "A reflectance is a flat surface's at normal incidence, and the colour is that of its mirror reflection in daylight. They and ε are means over polarisations. The film is free-standing and has that mean ε, and the sunlight is AM1.5G. The sphere is far smaller than the wavelength, and a value for a range is a mean over photon energy. The dip is the lowest clear local minimum from 390 to 750 nm, and its place is only rough.", "r²SCAN puts the filled d bands of Au too high, so any transitions from them begin too low, in a true metal by some tenths of an eV.", "The lowest plasmon is taken as the first energy at which ε₁ rises through zero with an ε₂ under 2, or under 5 if that zero is sharp. The strongest peak of energy loss can lie far higher. Over 8 eV ε₁ often grazes zero, so the plasmon can be many eV wide, and another zero could have counted. Its energy hasn't been tested against measurement.", "The remaining notes are on the crystal's structure and ground state.", "r²SCAN puts grey tin, the reference for Sn, about 0.1 eV per atom too far below white tin, the metal (against the real difference in Mehl et al., arXiv:2010.07168). So a metal's formation energy can be about 0.1 eV too high for each Sn atom, as our fit to measured intermetallics also finds, with a wide scatter. That changes its energy above the hull only where elemental Sn is a competing phase."], "structure": {"cell": {"a": 8.55, "c": 4.87}, "sites": [["Ba", "2c", "1/3", "2/3", 0], ["Au", "3g", 0.3537, 0, 0.5], ["Sn", "3f", 0.2022, 0, 0], ["Sn", "3g", 0.6748, 0, 0.5]], "relaxed_in": "r²SCAN", "starting_structure": "a calculated one from the Alexandria database"}, "values": {"unscreened_plasma_energy_of_free_electrons_eV": 3.24, "least_unscreened_plasma_energy_over_polarisations_eV": 2.9, "polarisation_of_plasmon_and_onset": "along c", "lowest_plasmon_eV": 11.64, "interband_onset_eV": null, "reflectance_percent": {"450 nm": 58, "550 nm": 57, "633 nm": 59, "650 nm": 60}, "permittivity_at_633_nm": {"ε1": -3.0, "ε2": 24}, "dip_in_reflectance": {"wavelength_nm": 520, "reflectance_percent": 55}, "interband_ε2": {"0.5 eV": 50, "0.75 eV": 43, "1 eV": 37, "1.25 eV": 29, "1.5 eV": 30, "2 eV": 23, "3 eV": 17, "5 eV": 4.6}, "plasmonic_quality_−ε1/ε2_at_633_nm": 0.13, "colour_CIELAB": {"L*": 80, "a*": 2, "b*": -1, "C*": 2}, "sunlight_absorbed_by_an_opaque_piece_percent": 40, "daylight_through_a_10_nm_film_percent": 21, "width_of_hyperbolic_range_eV": 0.0, "absorption_of_a_small_sphere_in_water_um2_per_um3": {"400 to 700 nm": 13, "700 to 1350 nm": 4.4}, "mean_interband_ε2_from_800_to_2500_nm": 37}, "ground_state": {"method": "r²SCAN", "program": "dft", "energy_above_hull_meV_per_atom": 74, "magnetic_order": "none"}, "notes_on_the_results": {"notes": ["The free electrons' plasma energy is 3.24 eV (2.9 across c and 3.8 along c). The plasmon is given for light polarised along c, where the crystal conducts best. With the transitions between bands, the lowest plasmon lies at 11.64 eV, where that polarisation's ε₁ rises through zero and ε₂, with the free electrons' part, is 0.72.", "For light polarised along c, the ε₂ of the transitions between bands is already over 1 at 0.3 eV, the lowest energy that is looked at, so no onset is given. A clear window, in which it stays under 1 just above the plasmon, is looked for only where the plasmon lies under 5 eV.", "At 633 nm, depending on the polarisation, it reflects 57% across c and 64% along c, a contrast of 7 points.", "The absorption of a small sphere of it in water has no strong, clear peak between 0.5 and 5 eV, but rises to 113 μm² per μm³ by 5 eV. The sphere's plasmon needs ε₁ near −3.5 and a small ε₂.", "From 0.46 eV to 1.89 eV, ε₁ is negative for one polarisation and positive for another, and that is the widest of several such stretches. But to count as hyperbolic it has to be larger in size than ε₂ in both, and no such range is 0.05 eV wide. Within that stretch it comes nearest at 0.92 eV, where ε is 7.9 + 37i across c and −13 + 48i along c."]}, "run_times": {"this_property": ["r²SCAN single point with independent-particle optics (11 atoms, 225 k-points, 175 bands, k·p interpolation between the k-points): 3.5 min on 4 vCPUs (Intel Xeon)."]}}